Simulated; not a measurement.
{"formula": "CsAu", "space_group": "Pm-3m", "property": "Bader charges", "method": {"name": "r²SCAN, with Bader's analysis of the density", "program": "our DFT code", "known_error": "In our tests on over 100 crystals, our DFT code's and VASP's mean charges of an element differed by 0.01 e in the median, and by about 0.3 e at most, in perchlorates, where our DFT code's match a calculation with all the electrons."}, "notes": ["A Bader charge is not an oxidation state: in a salt it's usually smaller, and in an alloy it also counts how the atoms share the space.", "Our own script averages the atoms' charges, and gives any maximum of the density on a bond between two like atoms of a non-metal or metalloid to those atoms.", "The values leave out spin–orbit coupling.", "The remaining notes are on the crystal's structure and ground state.", "A real form can lie above another if it is made at high pressure or temperature. DFT can also misrank two forms, as r²SCAN puts rutile above anatase, and hcp Co above bcc.", "In an intermetallic compound, boride, carbide or silicide of a transition metal, the gap in r²SCAN can be too wide as well as too narrow."], "caution": "The crystal's structure or ground state is in some doubt; see the notes after the results.", "structure": {"cell": {"a": 4.274}, "sites": [["Cs", "1a", 0, 0, 0], ["Au", "1b", 0.5, 0.5, 0.5]], "relaxed_in": "r²SCAN", "starting_structure": "a measured one from the Crystallography Open Database"}, "values": {"mean_charges_e": {"Cs": 0.77, "Au": -0.77}, "mean_basin_volumes_Å3": {"Cs": 35.9, "Au": 42.1}}, "ground_state": {"method": "r²SCAN", "program": "our DFT code", "energy_above_hull_meV_per_atom": 6, "magnetic_order": "none"}, "notes_on_the_results": {"notes": ["The remaining notes are on the crystal's structure and ground state.", "The crystal lies 6 meV per atom above another structure of this formula, one from Alexandria in space group Cmcm."]}, "run_times": {"this_property": ["Our DFT code, r²SCAN single point with Bader charges (2 atoms, 500 k-points): 2 s on 4 vCPUs (AMD EPYC)."]}}